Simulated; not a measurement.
{"formula": "Co2Rh3Pt4", "space_group": "C2/m", "property": "magnetocrystalline anisotropy and orbital moments", "method": {"name": "r²SCAN with spin–orbit coupling, in the projected form, by second variation, summed by tetrahedra, without the spins' canting", "program": "dft", "known_error": "On 20 ferromagnetic metals in our tests, given their measured structures and orders, it had the measured easy direction for 16 and the anisotropy constant within a factor of two for 10, but another order can reverse its sign. r²SCAN has no unique form for spins that can tilt. On 60 random magnets with small cells, in the DFT code but with smearing, older PAW data and coarser k-meshes, the spin–orbit part in its multicollinear form, which we trust less, differed from the projected form's by a median of 21%, and had the other sign for 6."}, "notes": ["The anisotropy field is 2K/M, the magnetic hardness is √(K/μ₀M²), and the bound on the energy product is for a coercivity as large as that field.", "With so heavy an element, second variation can be a third off a self-consistent result.", "The anisotropy is for 0 K, and includes the dipolar energy. We haven't tested the orbital moments against measurements.", "An element's sites are numbered as they come in the structure.", "The remaining notes are on the crystal's structure and ground state.", "r²SCAN puts the magnetic metals Cr, Fe and Co too low in energy beside many of their compounds, so one that has been made can seem unstable, most of all where that element is among its competing phases.", "The magnetic orders were compared without spin–orbit coupling, which is strong on Rh, and can change which is lowest.", "r²SCAN can give a metal moments that are too large, or that the real one lacks, and can choose the wrong order."], "values": {"anisotropy_constant_MJ_per_m3": 2.59, "anisotropy_energy_meV_per_magnetic_atom": 1.0, "easy_axis": "[1 0 −0.23]", "hard_axis": "[0.48 0 1]", "direction_is_clear_of_the_k_point_error": true, "anisotropy_field_T": 8.3, "magnetic_hardness_parameter": 2.29, "bound_on_the_energy_product_kJ_per_m3": 123, "spin_magnetisation_T": 0.79, "orbital_moments_μB": {"spins along [1 0 −0.23]": {"Co": 0.095, "Rh1": 0.081, "Rh2": 0.053, "Pt1": 0.07, "Pt2": 0.069}, "spins along b": {"Co": 0.076, "Rh1": 0.051, "Rh2": 0.065, "Pt1": 0.078, "Pt2": 0.085}}}, "structure": {"cell": {"a": 8.624, "b": 3.855, "c": 8.114, "beta": 109.78}, "sites": [["Co", "4i", 0.3337, 0, 0.7737], ["Rh", "2a", 0, 0, 0], ["Rh", "4i", 0.3283, 0, 0.4464], ["Pt", "4i", 0.0024, 0, 0.6694], ["Pt", "4i", 0.334, 0, 0.1091]], "relaxed_in": "r²SCAN", "starting_structure": "a calculated one from the Alexandria database"}, "ground_state": {"method": "r²SCAN", "program": "dft", "energy_above_hull_meV_per_atom": 35, "magnetic_order": "ferromagnetic"}, "notes_on_the_results": {"notes": ["Spin–orbit coupling is added to the collinear state by second variation. In r²SCAN the spin moments within atomic spheres are Co 2.29, Rh1 1.01, Rh2 0.93, Pt1 0.37, Pt2 0.37 μB. The magnetic atoms are taken to be those of Co.", "The easiest direction is [1 0 −0.23]. Spins along b cost 1.02 meV per magnetic atom more, and along [0.48 0 1], the hardest, 1.48. The barrier between the first two is K = 2.59 MJ/m³, to within about 0.14 from the k-points and how they are summed.", "In meV per magnetic atom, the energy along b less that along [1 0 −0.23] is made of +1.12 from spin–orbit coupling in second variation with smearing, −0.08 from removing the smearing and −0.01 from the dipolar fields between the atoms (without a sample's shape). Half the change in each element's spin–orbit energy is Co +0.03, Rh −0.93, Pt +1.75. That splits what two elements cause together equally between them, and would add up to the first part if second order were exact.", "Orbital moments are means over a site's atoms, projected on orthogonalised (Löwdin) atomic orbitals, in second variation, and positive where parallel to the atom's spin.", "The dipolar part is summed over the spin density of the run without spin–orbit coupling. It leaves out each atom's field on itself, taking an atom to be all the points that lie nearest to it.", "In its projected form, r²SCAN sees the spin density only along the direction that is being tested, so a tilt of the spins away from that direction has no exchange field. Symmetry lets the spins cant when they lie along some of these directions. The projected form leaves out the energy of that canting, which can exceed the whole anisotropy, and reverse its sign.", "The finest k-mesh has 8,100 points. The directions' energies are summed on it by tetrahedra, which have no smearing but converge more slowly with the k-mesh. The density, the spin and orbital moments and the elements' shares have a Gaussian smearing of 0.1 eV. The PAW data and the cutoff, of 627 eV, are the defaults of the DFT code."]}, "run_times": {"this_property": ["r²SCAN single point (9 atoms, 300 k-points, spin-polarised): 29 s on 8 vCPUs (Intel Xeon).", "NumPy and SciPy, dipolar sum over the spin density: 4 s on 8 vCPUs (Intel Xeon).", "r²SCAN single point with force-theorem magnetic anisotropy, continued from the converged state, 2 runs (9 atoms, 300 k-points, spin-polarised): 4.6 min (2,400-point k-mesh for the non-self-consistent bands) and 11 min (8,100-point k-mesh for the non-self-consistent bands) on 8 vCPUs (Intel Xeon).", "Together these used 2.1 vCPU-hours."]}}